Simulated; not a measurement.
{"formula": "UTiNb2O10", "space_group": "Fddd", "property": "refractive index and optical absorption", "method": {"name": "r²SCAN by independent particles, moved to HSE06's gap, without excitons, local fields, phonons or spin–orbit coupling", "program": "dft", "known_error": "In our tests on 54 crystals with direct gaps over 1.2 eV, it missed the refractive index measured below the gap by 3% on average, while Abbe numbers were about a quarter too high, and absorption near the edge was often only half the measured."}, "notes": ["With an empty 5f shell, the real absorption can begin far under HSE06's gap. UO₃'s begins about 1 eV under it (Wei et al., Chem. Sci. 16, 6744, 2025), and uranyl salts absorb from 2.5 eV (Skrodzki et al., Sci. Rep. 8, 11629, 2018), though our HSE06 gives UO₂F₂ a gap of 5.0 eV. If p, d or f levels of uranium form a band edge, spin–orbit coupling mixes them, which can brighten a weak or forbidden transition, though not one that parity forbids. r²SCAN misplaces the f levels of uranium, so the transitions from or to them are unreliable.", "The onsets share the error of HSE06's gap.", "The remaining notes are on the crystal's structure and ground state.", "Where empty 5f levels set the gap, that in r²SCAN can be far narrower than a hybrid functional's, and we haven't tested it against measurement.", "With spin–orbit coupling a gap in r²SCAN is usually too narrow, so it needn't be nearer the real one than the gap without."], "caution": "Some of these results are doubtful; see the notes after them.", "values": {"refractive_index_at_long_wavelengths": 2.1, "electronic_permittivity": 4.42, "refractive_index_at_589_nm": 2.16, "refractive_index_at_589_nm_by_polarisation": {"along a": 2.15, "along b": 2.17, "along c": 2.16}, "birefringence_at_long_wavelengths": 0.021, "birefringence_at_589_nm": 0.022, "abbe_number": 27, "onset_of_direct_absorption_at_1_per_μm_eV": 4.22, "onset_above_band_gap_eV": 0.1, "onset_of_direct_absorption_at_10_per_μm_eV": 4.67, "direct_absorption_at_589_nm_per_μm": 0, "efficiency_of_an_ideal_solar_cell_0.5_μm_thick_by_direct_absorption_percent": 0.0}, "structure": {"origin_choice": 2, "cell": {"a": 7.239, "b": 12.479, "c": 16.902}, "sites": [["U", "8a", 0.125, 0.125, 0.125], ["Ti", "8b", 0.125, 0.125, 0.625], ["Nb", "16g", 0.125, 0.125, 0.4029], ["O", "16f", 0.125, 0.3289, 0.125], ["O", "16g", 0.125, 0.125, 0.0197], ["O", "16g", 0.125, 0.125, 0.5085], ["O", "32h", 0.0746, 0.2735, 0.8744]], "relaxed_in": "r²SCAN", "starting_structure": "a calculated one from the Materials Project"}, "ground_state": {"method": "r²SCAN", "program": "dft", "energy_above_hull_meV_per_atom": 0, "magnetic_order": "none"}, "notes_on_the_results": {"notes": ["Every transition is moved up by 1.65 eV, which makes the least direct gap 4.20 eV, as in HSE06. The band gap in HSE06 is 4.12 eV, and without phonons nothing is absorbed between the two.", "The transition across r²SCAN's least direct gap, at Γ, is weak: its Kane energy 2|p|²/m is 0.08 eV, as a mean over polarisations (0.21 along a, 0.02 along b and 0.00 along c). That is summed over the 5 transitions within about 0.03 eV of the lowest. The first transition at that point whose mean Kane energy is 1 eV or more lies 1.37 eV higher.", "The polarisations' onsets lie close together: their spread, from where one reaches 1 per μm to where all do, is 0.06 eV.", "Up to 11 eV, the mean ε₂, smoothed, has peaks of 1.3 at 4.8 eV, 6.7 at 6.1 eV, 5.1 at 7.5 eV and 4.3 at 10.2 eV.", "Spin–orbit coupling, which is left out, narrows the least direct gap by 0.22 eV, and may move the onsets by as much.", "A uranyl group also absorbs light from about 2.5 eV (Skrodzki et al., 2018, Sci. Rep. 8, 11629), by an excitation within the group, which a band gap leaves out."]}, "run_times": {"this_property": ["HSE06 single point with band energies (28 atoms, 32 k-points, bands at 1 k-point): 2.6 min on 16 vCPUs (AMD EPYC).", "r²SCAN single point with independent-particle optics, 2 runs (28 atoms, 48 k-points): 48 s (1 k-point for the optics, 98 empty bands) and 15 min (137 empty bands) on 4 vCPUs (AMD EPYC).", "Together these used 1.7 vCPU-hours."]}}